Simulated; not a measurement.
{"formula": "Ca2CuAl7", "space_group": "P-4m2", "property": "optical response and colour of a metal", "method": {"name": "r²SCAN", "program": "dft", "known_error": "In our tests on 21 metals, its reflectance near 633 nm missed the measured one by 4 percentage points in the median, but by 19 to 28 in copper, TiN and AuAl₂, and in an earlier test by 38 in VN."}, "notes": ["The spectrum is that of independent particles, without local fields or spin–orbit coupling. The free electrons' damping isn't calculated, but taken as 0.1 eV. The transitions between bands are smeared by 0.1 eV, and their lifetimes, which would smooth peaks and dips, are left out.", "A reflectance is a flat surface's at normal incidence, and the colour is that of its mirror reflection in daylight. They and ε are means over polarisations. The film is free-standing and has that mean ε, and the sunlight is AM1.5G. The sphere is far smaller than the wavelength, and a value for a range is a mean over photon energy.", "The lowest plasmon is taken as the first energy at which ε₁ rises through zero with an ε₂ under 2, or under 5 if that zero is sharp. The strongest peak of energy loss can lie far higher. Over 8 eV ε₁ often grazes zero, so the plasmon can be many eV wide, and another zero could have counted. Its energy hasn't been tested against measurement."], "structure": {"cell": {"a": 4.208, "c": 11.324}, "sites": [["Ca", "2g", 0, 0.5, 0.2387], ["Cu", "1a", 0, 0, 0], ["Al", "1b", 0.5, 0.5, 0], ["Al", "1c", 0.5, 0.5, 0.5], ["Al", "1d", 0, 0, 0.5], ["Al", "2g", 0, 0.5, 0.6437], ["Al", "2g", 0, 0.5, 0.8712]], "relaxed_in": "r²SCAN", "starting_structure": "a calculated one from the Alexandria database"}, "values": {"unscreened_plasma_energy_of_free_electrons_eV": 4.25, "least_unscreened_plasma_energy_over_polarisations_eV": 1.76, "polarisation_of_plasmon_and_onset": "across c", "lowest_plasmon_eV": 13.53, "interband_onset_eV": null, "reflectance_percent": {"450 nm": 66, "550 nm": 61, "633 nm": 59, "650 nm": 58}, "permittivity_at_633_nm": {"ε1": 5.7, "ε2": 32}, "interband_ε2": {"0.5 eV": 26, "0.75 eV": 46, "1 eV": 32, "1.25 eV": 26, "1.5 eV": 26, "2 eV": 32, "3 eV": 18, "5 eV": 4.5}, "colour_CIELAB": {"L*": 82, "a*": 1, "b*": -4, "C*": 4}, "sunlight_absorbed_by_an_opaque_piece_percent": 39, "daylight_through_a_10_nm_film_percent": 14, "width_of_hyperbolic_range_eV": 0.23, "absorption_of_a_small_sphere_in_water_um2_per_um3": {"400 to 700 nm": 9.6, "700 to 1350 nm": 4.9}, "mean_interband_ε2_from_800_to_2500_nm": 32}, "ground_state": {"method": "r²SCAN", "program": "dft", "energy_above_hull_meV_per_atom": 50, "magnetic_order": "none"}, "notes_on_the_results": {"notes": ["The free electrons' plasma energy is 4.25 eV (5.0 across c and 1.8 along c). The plasmon is given for light polarised across c, where the crystal conducts best. That polarisation's ε₁ first rises through zero at 1.41 eV, but with an ε₂ of 20 that is too damped to count as a plasmon. The lowest zero that is sharp, or has little loss, is the plasmon at 13.53 eV.", "Up to 8 eV, the mean ε₂ of the transitions between bands has local peaks of 47 at 0.8 eV and 32 at 2.0 eV. For light polarised across c, the ε₂ of the transitions between bands is already over 1 at 0.3 eV, the lowest energy that is looked at, so no onset is given. A clear window, in which it stays under 1 just above the plasmon, is looked for only where the plasmon lies under 5 eV.", "At 633 nm, depending on the polarisation, it reflects 58% across c and 61% along c, a contrast of 2 points by the unrounded values.", "Between 0.5 and 5 eV, a small sphere of it in water absorbs with its most prominent peak at 1.52 eV, where its cross-section for each volume is 6.4 μm² per μm³ and ε is 3.5 + 18i for the polarisation that absorbs most. By 5 eV that cross-section has risen further, to 87. The sphere's plasmon needs ε₁ near −3.5 and a small ε₂.", "From 0.32 eV to 0.55 eV the crystal is hyperbolic: ε₁ is negative for one polarisation and positive for another, and in both larger in size than ε₂. The loss matters least at 0.38 eV, where ε is −120 + 69i across c and 35 + 19i along c. Its lower end is set by the positive ε₁, and just beyond it ε is 22 + 24i along c. Its upper end is set by the negative ε₁, and just beyond it ε is −41 + 42i across c."]}, "run_times": {"this_property": ["r²SCAN single point with independent-particle optics (10 atoms, 300 k-points, 75-point k-mesh for the optics, 99 bands, k·p interpolation between the k-points): 48 s on 4 vCPUs (AMD EPYC)."]}}